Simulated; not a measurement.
{"formula": "Zr2Ti3In3", "space_group": "Immm", "property": "magnetic ground state among collinear orders", "method": {"name": "r²SCAN", "program": "dft", "known_error": "On metals with no moment on V to Ni or in an f shell in our tests, it told rightly whether a magnet has a net moment or is an antiferromagnet in 4 of 7, gave moments to 7 of 18 that have no magnetic order, and made weak magnets' moments several times too large. Its competing phases and elements may have used any of our builds. Put on one zero, their energies agreed within 0.13 meV per atom in nine of ten, but about one magnetic run in fifty ended in another state."}, "notes": ["The moments are spins alone, and a site's is that within a sphere whose radius is about 0.4 of its atom's shortest bond.", "A label such as Ti1 counts that element's sites, in the structure's order.", "r²SCAN can give a metal moments that are too large, or that the real one lacks, and can choose the wrong order."], "caution": "Some of these results are doubtful; see the notes after them.", "values": {"magnetic_order": "antiferromagnetic", "kind_of_order_is_decided_in_this_method": true, "net_moment_μB_per_formula_unit": 0.0, "site_moments_μB": {"Zr": [0.15, -0.15], "Ti1": [0.92, -0.92], "Ti2": [1.12, -1.12]}, "list_of_orders": [{"order": "the ground state's order (spins opposed in none of the Ti1–Ti2 pairs at 2.95 Å, all of the Ti1–Ti1 pairs at 4.34 Å, half of the Ti2–Ti2 pairs at 5.62 Å and half of the Ti1–Ti2 pairs at 7.14 Å)", "energy_meV_per_magnetic_atom": -32}, {"order": "spins opposed in half of the Ti1–Ti2 pairs at 2.95 Å, none of the Ti1–Ti1 pairs at 4.34 Å, half of the Ti2–Ti2 pairs at 5.62 Å and none of the Ti1–Ti2 pairs at 7.14 Å", "energy_meV_per_magnetic_atom": -8.2}, {"order": "spins opposed in half of the Ti1–Ti2 pairs at 2.95 Å, none of the Ti1–Ti1 pairs at 4.34 Å, half of the Ti2–Ti2 pairs at 5.62 Å and all of the Ti1–Ti2 pairs at 7.14 Å", "energy_meV_per_magnetic_atom": -3.2}, {"order": "parallel spins", "energy_meV_per_magnetic_atom": 0}, {"order": "spins opposed in all of the Ti1–Ti2 pairs at 2.95 Å, all of the Ti1–Ti1 pairs at 4.34 Å, half of the Ti2–Ti2 pairs at 5.62 Å and half of the Ti1–Ti2 pairs at 7.14 Å", "energy_meV_per_magnetic_atom": 8.9}]}, "structure": {"cell": {"a": 4.204, "b": 4.371, "c": 17.735}, "sites": [["Zr", "4i", 0, 0, 0.2437], ["Ti", "2a", 0, 0, 0], ["Ti", "4j", 0.5, 0, 0.1163], ["In", "2c", 0.5, 0.5, 0], ["In", "4j", 0.5, 0, 0.3761]], "relaxed_in": "r²SCAN", "starting_structure": "a calculated one from the Alexandria database"}, "ground_state": {"method": "r²SCAN", "program": "dft", "energy_above_hull_meV_per_atom": 52}, "notes_on_the_results": {"notes": ["By their coarse meshes of k-points, the list's energies can be several meV off.", "Spins are parallel out to 4.20 Å, and opposed in all of the Ti1–Ti1 pairs at 4.37 Å and in all of the Ti2–Ti2 pairs at 4.37 Å. The spins form alternating (011) layers, 4.2 Å apart.", "This is the lowest state found from 12 collinear starts. The list's distances and energies, per Ti, are from rougher runs with fewer k-points, on the structure relaxed from parallel spins. With the two compared states relaxed and with the full k-points, this state lies 32 meV per Ti below parallel spins. The list leaves out further states, from −1.2 up."]}}